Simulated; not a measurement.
{"formula": "Nd2Zr2O5S2", "space_group": "I4/mmm", "property": "refractive index and optical absorption", "method": {"name": "r²SCAN by independent particles, moved to HSE06's gap, without excitons, local fields, phonons or spin–orbit coupling", "program": "our DFT code", "known_error": "We have no test with 4f electrons held in the core, and in our tests on 54 other crystals with direct gaps over 1.2 eV, it missed the refractive index measured below the gap by 3% on average."}, "notes": ["The 4f electrons of Nd are held in the core, so every transition from or to them is missing, and the real crystal can absorb light below these onsets.", "The onsets share the error of HSE06's gap. In our tests on six semiconductors with 4f electrons in the core, HSE06's gap was narrower than the measured one, mostly an edge of absorption, by 0.35 eV on average and by up to 0.6.", "Coordinates of k are in the reciprocal axes of the conventional cell.", "The remaining notes are on the crystal's structure and ground state.", "Nd is calculated as trivalent, with its 4f electrons held in the core, so their moment and levels are left out. Its PAW file is pslibrary's, regenerated with an added f projector that was set by agreement with VASP.", "The gap in r²SCAN is usually too narrow, but the 4f levels that are left out, above all Pr's and Tb's, can really lie inside a wide gap, and make the real one narrower still."], "values": {"refractive_index_at_long_wavelengths": 2.21, "electronic_permittivity": 4.87, "refractive_index_at_589_nm": 2.28, "refractive_index_at_589_nm_by_polarisation": {"across c": 2.28, "along c": 2.27}, "birefringence_at_long_wavelengths": 0.006, "birefringence_at_589_nm": 0.012, "abbe_number": 23, "onset_of_direct_absorption_at_1_per_μm_eV": 3.74, "onset_above_band_gap_eV": 0.42, "onset_of_direct_absorption_at_10_per_μm_eV": 4.98, "direct_absorption_at_589_nm_per_μm": 0, "efficiency_of_an_ideal_solar_cell_0.5_μm_thick_by_direct_absorption_percent": 1.3}, "structure": {"cell": {"a": 3.997, "c": 24.093}, "sites": [["Nd", "4e", 0, 0, 0.3286], ["Zr", "4e", 0, 0, 0.0812], ["O", "2a", 0, 0, 0], ["O", "8g", 0, 0.5, 0.1049], ["S", "4e", 0, 0, 0.2057]], "relaxed_in": "r²SCAN", "starting_structure": "a calculated one from the Alexandria database"}, "ground_state": {"method": "r²SCAN", "program": "our DFT code", "energy_above_hull_meV_per_atom": 0, "magnetic_order_without_4f_moments": "none"}, "notes_on_the_results": {"notes": ["Every transition is moved up by 0.54 eV, which makes the least direct gap 3.32 eV, as in HSE06. That is also its band gap, to within 0.02 eV.", "The transition across r²SCAN's least direct gap, at the zone-boundary point k = (0, 0, 1), is forbidden or nearly so: its Kane energy 2|p|²/m is under 0.01 eV. The first transition at that point whose mean Kane energy is 1 eV or more lies 0.74 eV higher.", "Direct absorption that is under 1 per μm, but can still matter in a thick piece, begins at the least direct gap of 3.32 eV.", "Some polarisation reaches 1 per μm at 3.36 eV, and at 4.58 eV all of them do, a spread of 1.22 eV. By axis, it is first reached at 3.36 eV across c and 4.58 eV along c. In between, the strongest absorption falls back to 1.2 per μm, at 3.67 eV.", "Up to 10 eV, the mean ε₂, smoothed by 0.1 eV, has a peak of 12 at 7.3 eV."]}, "run_times": {"this_property": ["Our DFT code, HSE06 single point with band energies (11 atoms, 49 k-points, bands at 1 k-point): 23 s on 16 vCPUs (AMD EPYC).", "Our DFT code, r²SCAN single point with independent-particle optics (11 atoms, 100 k-points, 50-point k-mesh for the optics, 103 bands, k·p interpolation between the k-points): 25 s on 4 vCPUs (AMD EPYC).", "Our DFT code, r²SCAN single point with independent-particle optics (11 atoms, 100 k-points, 1 k-point for the optics, 40 empty bands): 7 s on 4 vCPUs (AMD EPYC).", "Together these used 8.3 vCPU-minutes."]}}